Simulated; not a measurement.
{"formula": "LaPtSn", "space_group": "P-62m", "property": "Mössbauer parameters", "of": {"nucleus": "119Sn"}, "method": {"name": "r²SCAN", "program": "dft", "known_error": "In our tests its isomer shifts missed 27 measured ones by 0.12 mm/s on average, and its splittings were typically a quarter off, and too large for tin(II)."}, "notes": ["The parameters are for atoms at rest. The splitting has the sign of eQVzz, for the excited nucleus's tabulated quadrupole moment Q of −132 mb (Stone, IAEA, INDC(NDS)-0833, 2021).", "The isomer shift is against CaSnO₃ or SnO₂, from the density at the nucleus by a straight line that is fitted to measured shifts. How well it ranks similar crystals hasn't been tested.", "Spin–orbit coupling is left out, which can move the gradients at and beside Pt and Sn. In our tests it moved some heavy elements' by next to nothing, and Bi's in Bi₂Se₃ by over half."], "values": {"sites": {"Sn": {"isomer_shift_mm_per_s": 1.84, "quadrupole_splitting_mm_per_s": -0.66, "Vzz_1e21_V_per_m2": 7.91, "asymmetry": 0.0, "Vzz_axis": "at right angles to c"}}}, "structure": {"cell": {"a": 7.69, "c": 4.202}, "sites": [["La", "3f", 0.4146, 0, 0], ["Pt", "1a", 0, 0, 0], ["Pt", "2d", "1/3", "2/3", 0.5], ["Sn", "3g", 0.7523, 0, 0.5]], "relaxed_in": "r²SCAN", "starting_structure": "a calculated one from the Materials Project"}, "ground_state": {"method": "r²SCAN", "program": "dft", "energy_above_hull_meV_per_atom": 0, "magnetic_order": "none"}, "notes_on_the_results": {"notes": ["By Löwdin's projections, Sn's valence shell holds 1.39 s and 2.85 p electrons, of which the p orbital along the axis of Vzz holds 0.87 electrons, and the two across it 0.99 each on average. These counts move charge from anions to cations, so they compare only between sites with like neighbours, and to about 0.03 electron. So small an imbalance says little about the gradient. In a few test crystals an s electron was worth about +3.6 mm/s of shift, and a p electron −0.4."]}, "run_times": {"this_property": ["r²SCAN single point with electric field gradients (9 atoms, 2,420 k-points): 14 s on 16 vCPUs (AMD EPYC).", "r²SCAN single point with electric field gradients (9 atoms, 1,215 k-points): 38 s on 4 vCPUs (AMD EPYC).", "r²SCAN single point (9 atoms, 588 k-points): 34 s on 4 vCPUs (AMD EPYC).", "Together these used 8.5 vCPU-minutes."]}}